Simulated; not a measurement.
{"formula": "La4AuSn", "space_group": "P2_1/m", "property": "Mössbauer parameters", "of": {"nucleus": "197Au"}, "method": {"name": "r²SCAN", "program": "dft", "known_error": "Those of linear gold(I) were 11 to 38% too small, and those of square-planar gold(III) up to 1.9 mm/s off, most of all where the measured one is near zero. These runs use the DFT code's usual PAW data, as the ground state did."}, "notes": ["The hyperfine field rests on the calculated magnetic order, leaves out its orbital and dipolar parts, which can be as large, and isn't given as a value. It has hardly been tested at this nucleus, and may be several times off.", "Spin–orbit coupling is left out, which can move the gradients at and beside Au and Sn. In our tests it moved some heavy elements' by next to nothing, and Bi's in Bi₂Se₃ by over half.", "The gradients are those of the magnetic state, whose order, uneven filling of the orbitals or slight distortion can give a site a gradient or an asymmetry that the structure's symmetry forbids.", "The line was fitted to shifts from −1.47 to +2.45 mm/s, so one outside that range may be further off."], "caution": "The crystal's structure or ground state is in some doubt; see the notes after the results.", "values": {"sites": {"Au": {"isomer_shift_mm_per_s": null, "quadrupole_splitting_mm_per_s": 3.88, "Vzz_1e21_V_per_m2": 36.1, "asymmetry": 0.28, "Vzz_axis": "along a", "contact_hyperfine_field_T": null}}}, "structure": {"cell": {"a": 5.641, "b": 7.272, "c": 9.295, "beta": 98.51}, "sites": [["La", "2e", 0.1814, 0.25, 0.0492], ["La", "2e", 0.7834, 0.25, 0.6264], ["La", "4f", 0.3119, 0.526, 0.7235], ["Au", "2e", 0.6635, 0.25, 0.9467], ["Sn", "2e", 0.2261, 0.25, 0.4119]], "relaxed_in": "r²SCAN", "starting_structure": "a calculated one from the Alexandria database"}, "ground_state": {"method": "r²SCAN", "program": "dft", "energy_above_hull_meV_per_atom": 55, "magnetic_order": "ferrimagnetic", "kind_of_order_is_decided_in_this_method": false}, "notes_on_the_results": {"notes": ["The parameters are for atoms at rest. Velocities are for the γ ray of 77.3 keV. The splitting has the sign of eQVzz, for the ground level's tabulated quadrupole moment Q of +547 mb (Stone, IAEA, INDC(NDS)-0833, 2021).", "At Au the isomer shift comes out as +6.89 mm/s.", "At Au the calculation gives a contact hyperfine field of +0.4 T, counted as positive along the crystal's net spin moment.", "The isomer shift is against a source in Pt, from the density at the nucleus by a straight line that is fitted to the measured shifts of 12 sites. It misses those by nearly a fifth of their range, so the shift isn't given as a value.", "The remaining notes are on the crystal's structure and ground state.", "The magnetic order is undecided, since the lowest states are too close to rank with confidence. DFT often gives a metal weak moments that the real one lacks, so this one's may not be real."]}, "run_times": {"this_property": ["r²SCAN single point with electric field gradients (12 atoms, 528 k-points, spin-polarised): 8.1 min on 16 vCPUs (Intel Xeon).", "r²SCAN single point with electric field gradients on a coarser k-mesh as a check (12 atoms, 270 k-points, spin-polarised): 3.0 min on 16 vCPUs (Intel Xeon).", "Together these used 3.0 vCPU-hours."]}}